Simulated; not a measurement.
{"subject": "A step of wet etching: the Si–O bond of Si(OH)₃–OH, attacked in water by HF, with 3 further water molecules", "context": "The molecule can be a dissolved product of etching. The etchant is met in dilute HF. Clusters and etchants are crossed systematically, so this needn't be a workable etch, and one step's rate isn't a film's etch rate.", "cluster_smiles": "O[Si:1](O)(O)[OH:2]", "etchant_smiles": "[FH:3]", "numbered_atoms": "1 is the centre, 2 leaves it, and 3 or an atom like it attacks. Protons on N, O, S and halogens are free to move, so the names are of the starting forms.", "total_charge": 0, "method": {"search": "A learned potential (OrbMol-v2), with a correction for the solvent that we fitted to DFT, searched at random for the complexes, intermediates and saddles, with protons passing directly or by way of the other molecules. It kept only paths on which the named etchant breaks the named bond, though a water may bind the centre too, and which leave the cluster's other bonds whole. So an attack by another of the molecules, on another bond or on a capping group may be faster. Most of that search ran on a quicker network that we taught to copy the potential, which then refined the lowest. All structures are closed shells, so no path by way of radicals, or of the solid's own electrons and holes, was searched.", "structures_and_vibrations": "B3LYP-D4 in PySCF, in a C-PCM continuum of water with SMD's radii (but at least 2 Å for metals), then converged the lowest candidates, followed each saddle downhill to both its ends by relaxations in short steps, and gave the vibrations, by differences of its forces. Its basis is def2-SVP on H to F, and def2-TZVP on heavier atoms without the main groups' f functions, with diffuse functions on N, chalcogens and halogens. Every structure, vibration and energy here is from DFT or beyond. ", "energies": "Final energies are single points by PySCF, in the def2-TZVPD basis with density fitting, in SMD's continuum of water at 25 °C, with SMD18's radii for Br and I and at least 2 Å for each metal. Elements past Kr have def2's scalar-relativistic core potentials, and there is no other relativity, no spin–orbit coupling and no counterpoise correction. The second continuum is C-PCM, with 1.2 times the van der Waals radii (1.32 Å for H, and at least 2.4 Å for metals) and no surface tensions. The values in a vacuum are on the same structures. There most ions with two or more negative charges don't bind their last electrons, which only the basis holds in. CCSD(T) is a composite estimate of its basis limit in a vacuum, with ωB97M-V's solvation energy added: Hartree–Fock in quadruple zeta, MP2's correlation extrapolated from triple and quadruple zeta (both by PySCF), and Psi4's DLPNO-CCSD(T) less its local MP2 in triple zeta, with its normal cut-offs, but for a tight one on pairs and looser ones on triples. The bases are jun-cc-pV(n+d)Z for H, B to F and Al to Cl, cc-pwCVnZ for the d block, and aug-cc-pwCVnZ less its highest diffuse shell for the heavier p block, with core potentials from Cu on. The d block's outer cores and the heavier p block's d shells are correlated, and other cores are frozen. On 14 small reactions of ours, the local approximation was 0.014 eV (0.6% of their mean size) from canonical CCSD(T) on average, and at most 0.04 eV (3%), and bound every complex a little too weakly.", "charges_and_bond_orders": "Charges, Wiberg's bond orders (both in intrinsic atomic orbitals) and frontier levels are ωB97M-V's in SMD. Atoms are numbered by their lines in that point's own structure, and angles are in degrees.", "free_energies": "A free energy adds to each method's energy the zero-point and thermal terms of a rigid rotor and harmonic oscillator, with Grimme's free-rotor entropy for soft modes, at 1 mol/L. Each state is the lowest arrangement that was found for it, with no symmetry number or entropy of conformers, so values are for one bond. Changes of conformer and of hydrogen bonds, the moves of protons away from an intermediate's centre or within the reactants' and products' complexes, and a metal's uptake of water are all taken to be fast.", "barriers_and_rates": "The barrier is the largest rise in free energy along the path, from the separate reactants, their complex, or any intermediate that is reached before that rise's top. B3LYP-D4, with estimated thermal terms, judges which minima off the path are so reached. But where such a minimum seemed deep enough to raise the barrier, and its way in lay within about 30 kJ/mol of that top, ωB97M-V at 25 °C settles it for all methods. Every method's barrier is along the path that is lowest by ωB97M-V, which needn't be its own lowest. Rates are Eyring's, with no tunnelling or recrossing. The continuum is that of pure water at 25 °C at every temperature, which is a rough stand-in for a hot or concentrated bath, and its own entropy is counted in the energy. Bringing molecules together costs a gas's entropy here, so a barrier from the separate reactants probably grows too fast with temperature, by roughly 15 kJ/mol in 100 K, and these rates give no reliable activation energy."}, "known_errors": "These calculations missed their check against measurements, in every method. On 31 measured rates of molecules in water, ωB97M-V's barriers are 13 kJ/mol (17%) off on average, which is over a hundredfold in rate. It orders 49 of 53 clearly different pairs of molecules' rates rightly, but its differences are about as far off as the measured ones are large. Against 19 etch rates of Si, Ge and their compounds, each taken as one site's barrier, it's 27 kJ/mol (30%) off, and orders only 16 of 21 clear pairs rightly, so it doesn't predict selectivities. Its 22 activation energies are 30 kJ/mol (51%) too low on average. No molecule tested an oxidation, fluoride's attack on Si, or any bond of Si or Ge but Si–O, and nothing tested HfO₂, ZrO₂, a low-k film or any III–V compound but AlN. For Si–O bonds, ωB97M-V's barriers are 13 kJ/mol (19%) too high on average for four methylsiloxanes with H₃O⁺ and OH⁻, but 30 (30%) too low against six etch rates of silica. In our own tests, three new searches in place of the one, with an earlier and less thorough way of following them up, moved 102 barriers by 4 kJ/mol (6%) on average, 13 of them by over 10, and by at most 26. Converging and vibrating the structures again in a triple-zeta basis on every atom moved 21 smaller cases' barriers by 1.2 kJ/mol (1.4%) on average, and by at most 4. The forces leave out the grid's response. Adding it, on a finer grid, moved 34 structures' free energies by 0.3 kJ/mol on average (0.4% of a typical barrier), and by at most 3.", "separate_reactants": {"about": "The zero of every level is the cluster alone at 1 mol/L, and the etchant together with its waters at 1 mol/L, each in the continuum.", "cluster": {"centre": "Si2", "centre's_charge": 1.97, "centre's_neighbours": [{"atoms": "Si2–O5", "group": "OH, which leaves", "length_ang": 1.635, "bond_order": 0.75, "charge": -0.92, "hydrogen_bonds_accepted": 0}, {"atoms": "Si2–O1", "group": "OH", "length_ang": 1.635, "bond_order": 0.75, "charge": -0.92, "hydrogen_bonds_accepted": 0, "angle_from_the_leaving_atom": 114}, {"atoms": "Si2–O3", "group": "OH", "length_ang": 1.635, "bond_order": 0.75, "charge": -0.92, "hydrogen_bonds_accepted": 0, "angle_from_the_leaving_atom": 101}, {"atoms": "Si2–O4", "group": "OH", "length_ang": 1.635, "bond_order": 0.75, "charge": -0.92, "hydrogen_bonds_accepted": 0, "angle_from_the_leaving_atom": 114}], "highest_filled_eV": -11.397, "lowest_empty_eV": 0.559}, "etchant_with_its_waters": {"molecules": "HF + 3 H₂O", "highest_filled_eV": -11.694}}, "mechanism": "associative: the centre takes a new group, and the bond breaks afterwards", "lowest_path_found": [{"point": "the reactants' complex", "molecules": "SiH₄O₄ + HF + 3 H₂O", "free_energy_at_25_C_kJ_per_mol": {"ωB97M-V": 18.0, "PBE0-D3(BJ)": 12.0, "r²SCAN-D4": 10.9, "LC-ωPBE-D3(BJ)": 17.5, "CCSD(T)": 21.3, "ωB97M-V in C-PCM": 18.2}, "energy_without_thermal_terms_by_ωB97M-V_kJ_per_mol": -34.0, "centre": "Si2", "centre's_charge": 1.95, "centre's_neighbours": [{"atoms": "Si2–O5", "group": "OH, which leaves", "length_ang": 1.655, "bond_order": 0.7, "charge": -0.89, "hydrogen_bonds_accepted": 1}, {"atoms": "Si2–O1", "group": "OH", "length_ang": 1.625, "bond_order": 0.78, "charge": -0.94, "hydrogen_bonds_accepted": 0, "angle_from_the_leaving_atom": 112}, {"atoms": "Si2–O3", "group": "OH", "length_ang": 1.637, "bond_order": 0.75, "charge": -0.92, "hydrogen_bonds_accepted": 0, "angle_from_the_leaving_atom": 111}, {"atoms": "Si2–O4", "group": "OH", "length_ang": 1.624, "bond_order": 0.77, "charge": -0.94, "hydrogen_bonds_accepted": 0, "angle_from_the_leaving_atom": 105}]}, {"point": "saddle 1", "what": "Between the two ends of its descents, Si2–F6 forms.", "unstable_mode_per_cm": "197i", "that_mode_mostly_changes": ["Si2–F6"], "free_energy_at_25_C_kJ_per_mol": {"ωB97M-V": 64.0, "PBE0-D3(BJ)": 66.2, "r²SCAN-D4": 57.3, "LC-ωPBE-D3(BJ)": 68.7, "CCSD(T)": 72.3, "ωB97M-V in C-PCM": 70.6}, "energy_without_thermal_terms_by_ωB97M-V_kJ_per_mol": -1.6, "centre": "Si2", "centre's_charge": 1.92, "centre's_neighbours": [{"atoms": "Si2–O5", "group": "OH, which leaves", "length_ang": 1.663, "bond_order": 0.7, "charge": -0.9, "hydrogen_bonds_accepted": 1}, {"atoms": "Si2–O1", "group": "OH", "length_ang": 1.649, "bond_order": 0.74, "charge": -0.92, "hydrogen_bonds_accepted": 0, "angle_from_the_leaving_atom": 117}, {"atoms": "Si2–O3", "group": "OH", "length_ang": 1.663, "bond_order": 0.69, "charge": -0.88, "hydrogen_bonds_accepted": 1, "angle_from_the_leaving_atom": 118}, {"atoms": "Si2–O4", "group": "OH", "length_ang": 1.673, "bond_order": 0.68, "charge": -0.94, "hydrogen_bonds_accepted": 0, "angle_from_the_leaving_atom": 100}, {"atoms": "Si2–F6", "group": "F", "length_ang": 2.204, "bond_order": 0.21, "charge": -0.65, "hydrogen_bonds_accepted": 1, "angle_from_the_leaving_atom": 81}]}, {"point": "intermediate 1", "what": "an adduct", "molecules": "SiH₄O₄F⁻ + H₃O⁺ + 2 H₂O", "free_energy_at_25_C_kJ_per_mol": {"ωB97M-V": 35.0, "PBE0-D3(BJ)": 33.0, "r²SCAN-D4": 25.2, "LC-ωPBE-D3(BJ)": 36.6, "CCSD(T)": 39.9, "ωB97M-V in C-PCM": 37.4}, "energy_without_thermal_terms_by_ωB97M-V_kJ_per_mol": -34.6, "centre": "Si2", "centre's_charge": 1.92, "centre's_neighbours": [{"atoms": "Si2–O5", "group": "OH, which leaves", "length_ang": 1.774, "bond_order": 0.51, "charge": -0.84, "hydrogen_bonds_accepted": 1}, {"atoms": "Si2–O1", "group": "OH", "length_ang": 1.691, "bond_order": 0.66, "charge": -0.89, "hydrogen_bonds_accepted": 1, "angle_from_the_leaving_atom": 91}, {"atoms": "Si2–O3", "group": "OH", "length_ang": 1.675, "bond_order": 0.71, "charge": -0.93, "hydrogen_bonds_accepted": 0, "angle_from_the_leaving_atom": 90}, {"atoms": "Si2–O4", "group": "OH", "length_ang": 1.687, "bond_order": 0.67, "charge": -0.89, "hydrogen_bonds_accepted": 1, "angle_from_the_leaving_atom": 88}, {"atoms": "Si2–F6", "group": "F", "length_ang": 1.742, "bond_order": 0.48, "charge": -0.66, "hydrogen_bonds_accepted": 0, "angle_from_the_leaving_atom": 178}]}, {"point": "saddle 2", "what": "Between the two ends of its descents, H14 moves from O9 to O5.", "unstable_mode_per_cm": "257i", "that_mode_mostly_changes": ["O5–H14", "O9–H14"], "free_energy_at_25_C_kJ_per_mol": {"ωB97M-V": 30.3, "PBE0-D3(BJ)": 28.2, "r²SCAN-D4": 20.2, "LC-ωPBE-D3(BJ)": 31.6, "CCSD(T)": 35.0, "ωB97M-V in C-PCM": 31.8}, "energy_without_thermal_terms_by_ωB97M-V_kJ_per_mol": -35.3, "note": "By ωB97M-V, with the thermal terms, it lies under a neighbouring minimum, and so is no barrier from that side.", "centre": "Si2", "centre's_charge": 1.92, "centre's_neighbours": [{"atoms": "Si2–O5", "group": "OH, which leaves", "length_ang": 1.789, "bond_order": 0.49, "charge": -0.82, "hydrogen_bonds_accepted": 1}, {"atoms": "Si2–O1", "group": "OH", "length_ang": 1.688, "bond_order": 0.67, "charge": -0.89, "hydrogen_bonds_accepted": 1, "angle_from_the_leaving_atom": 91}, {"atoms": "Si2–O3", "group": "OH", "length_ang": 1.673, "bond_order": 0.71, "charge": -0.93, "hydrogen_bonds_accepted": 0, "angle_from_the_leaving_atom": 89}, {"atoms": "Si2–O4", "group": "OH", "length_ang": 1.684, "bond_order": 0.67, "charge": -0.89, "hydrogen_bonds_accepted": 1, "angle_from_the_leaving_atom": 88}, {"atoms": "Si2–F6", "group": "F", "length_ang": 1.734, "bond_order": 0.49, "charge": -0.66, "hydrogen_bonds_accepted": 0, "angle_from_the_leaving_atom": 178}], "other_changing_bonds": [{"atoms": "O5–H14", "length_ang": 1.287, "bond_order": 0.35}, {"atoms": "O9–H14", "length_ang": 1.141, "bond_order": 0.49}]}, {"point": "intermediate 2", "what": "an adduct", "molecules": "SiH₅O₄F + 3 H₂O", "free_energy_at_25_C_kJ_per_mol": {"ωB97M-V": 17.7, "PBE0-D3(BJ)": 22.4, "r²SCAN-D4": 16.9, "LC-ωPBE-D3(BJ)": 21.3, "CCSD(T)": 18.9, "ωB97M-V in C-PCM": 19.0}, "energy_without_thermal_terms_by_ωB97M-V_kJ_per_mol": -47.2, "centre": "Si2", "centre's_charge": 1.93, "centre's_neighbours": [{"atoms": "Si2–O5", "group": "OH₂, which leaves", "length_ang": 1.857, "bond_order": 0.41, "charge": -0.72, "hydrogen_bonds_accepted": 0}, {"atoms": "Si2–O1", "group": "OH", "length_ang": 1.665, "bond_order": 0.71, "charge": -0.92, "hydrogen_bonds_accepted": 0, "angle_from_the_leaving_atom": 86}, {"atoms": "Si2–O3", "group": "OH", "length_ang": 1.665, "bond_order": 0.71, "charge": -0.92, "hydrogen_bonds_accepted": 0, "angle_from_the_leaving_atom": 86}, {"atoms": "Si2–O4", "group": "OH", "length_ang": 1.68, "bond_order": 0.67, "charge": -0.89, "hydrogen_bonds_accepted": 1, "angle_from_the_leaving_atom": 89}, {"atoms": "Si2–F6", "group": "F", "length_ang": 1.712, "bond_order": 0.51, "charge": -0.65, "hydrogen_bonds_accepted": 0, "angle_from_the_leaving_atom": 179}]}, {"point": "saddle 3", "what": "Between the two ends of its descents, Si2–O5 breaks.", "unstable_mode_per_cm": "137i", "that_mode_mostly_changes": ["Si2–O5"], "free_energy_at_25_C_kJ_per_mol": {"ωB97M-V": 22.5, "PBE0-D3(BJ)": 31.5, "r²SCAN-D4": 25.2, "LC-ωPBE-D3(BJ)": 32.2, "CCSD(T)": 23.0, "ωB97M-V in C-PCM": 25.2}, "energy_without_thermal_terms_by_ωB97M-V_kJ_per_mol": -39.8, "centre": "Si2", "centre's_charge": 1.95, "centre's_neighbours": [{"atoms": "Si2–O5", "group": "OH₂, which leaves", "length_ang": 2.289, "bond_order": 0.21, "charge": -0.76, "hydrogen_bonds_accepted": 0}, {"atoms": "Si2–O1", "group": "OH", "length_ang": 1.647, "bond_order": 0.73, "charge": -0.92, "hydrogen_bonds_accepted": 0, "angle_from_the_leaving_atom": 82}, {"atoms": "Si2–O3", "group": "OH", "length_ang": 1.631, "bond_order": 0.77, "charge": -0.93, "hydrogen_bonds_accepted": 0, "angle_from_the_leaving_atom": 87}, {"atoms": "Si2–O4", "group": "OH", "length_ang": 1.651, "bond_order": 0.72, "charge": -0.92, "hydrogen_bonds_accepted": 0, "angle_from_the_leaving_atom": 79}, {"atoms": "Si2–F6", "group": "F", "length_ang": 1.65, "bond_order": 0.56, "charge": -0.63, "hydrogen_bonds_accepted": 0, "angle_from_the_leaving_atom": 176}]}, {"point": "the products' complex", "molecules": "SiH₃O₃F + 4 H₂O", "free_energy_at_25_C_kJ_per_mol": {"ωB97M-V": -4.6, "PBE0-D3(BJ)": -5.9, "r²SCAN-D4": -6.7, "LC-ωPBE-D3(BJ)": 0.6, "CCSD(T)": -8.1, "ωB97M-V in C-PCM": -6.3}, "energy_without_thermal_terms_by_ωB97M-V_kJ_per_mol": -61.6, "centre": "Si2", "centre's_charge": 1.99, "centre's_neighbours": [{"atoms": "Si2–O5", "group": "OH₂, which leaves", "length_ang": 3.58, "bond_order": 0, "charge": -0.74, "hydrogen_bonds_accepted": 2}, {"atoms": "Si2–O1", "group": "OH", "length_ang": 1.618, "bond_order": 0.79, "charge": -0.95, "hydrogen_bonds_accepted": 0}, {"atoms": "Si2–O3", "group": "OH", "length_ang": 1.626, "bond_order": 0.77, "charge": -0.94, "hydrogen_bonds_accepted": 0}, {"atoms": "Si2–O4", "group": "OH", "length_ang": 1.626, "bond_order": 0.77, "charge": -0.94, "hydrogen_bonds_accepted": 0}, {"atoms": "Si2–F6", "group": "F", "length_ang": 1.611, "bond_order": 0.61, "charge": -0.59, "hydrogen_bonds_accepted": 0}]}], "barrier": {"at_25_C_kJ_per_mol": {"ωB97M-V": 64.0, "PBE0-D3(BJ)": 66.2, "r²SCAN-D4": 57.3, "LC-ωPBE-D3(BJ)": 68.7, "CCSD(T)": 72.3, "ωB97M-V in C-PCM": 70.6}, "range_over_the_methods_kJ_per_mol": 15.0, "that_range_as_percent_of_ωB97M-V's_barrier": 23, "by_ωB97M-V_it_runs": "from the separate reactants to saddle 1", "its_parts_by_ωB97M-V_kJ_per_mol": {"energy_in_a_vacuum": -17.8, "the_continuum": 16.2, "zero_point_energy": 13.1, "thermal_enthalpy": -3.1, "minus_T_times_entropy": 55.6}, "the_same_rise_by_the_structures'_B3LYP-D4_kJ_per_mol": 66.6}, "rates": [{"celsius": 25, "barrier_by_ωB97M-V_kJ_per_mol": 64.0, "log10_of_the_rate_per_second_with_1_mol_per_L_of_etchant": {"ωB97M-V": 1.6, "PBE0-D3(BJ)": 1.2, "r²SCAN-D4": 2.8, "LC-ωPBE-D3(BJ)": 0.8, "CCSD(T)": 0.1, "ωB97M-V in C-PCM": 0.4}, "log10_of_the_dilute_rate_constant_from_the_separate_reactants_by_ωB97M-V_L_per_mol_s": 1.6}, {"celsius": 80, "barrier_by_ωB97M-V_kJ_per_mol": 74.7, "log10_of_the_rate_per_second_with_1_mol_per_L_of_etchant": {"ωB97M-V": 1.8, "PBE0-D3(BJ)": 1.5, "r²SCAN-D4": 2.8, "LC-ωPBE-D3(BJ)": 1.1, "CCSD(T)": 0.6, "ωB97M-V in C-PCM": 0.8}}], "another_path": {"mechanism": "associative: the centre takes a new group, and the bond breaks afterwards", "points": ["the reactants' complex", {"point": "saddle 4", "what": "Between the two ends of its descents, Si2–F6 forms, H15 moves from O8 to O7, H18 moves from O7 to O5 and H20 moves from F6 to O8.", "unstable_mode_per_cm": "157i", "that_mode_mostly_changes": ["Si2–F6", "F6–H20"], "free_energy_at_25_C_kJ_per_mol": {"ωB97M-V": 65.9, "PBE0-D3(BJ)": 68.6, "r²SCAN-D4": 59.6, "LC-ωPBE-D3(BJ)": 69.1, "CCSD(T)": 73.7, "ωB97M-V in C-PCM": 77.7}, "energy_without_thermal_terms_by_ωB97M-V_kJ_per_mol": 8.0, "centre": "Si2", "centre's_charge": 1.91, "centre's_neighbours": [{"atoms": "Si2–O5", "group": "OH, which leaves", "length_ang": 1.664, "bond_order": 0.69, "charge": -0.9, "hydrogen_bonds_accepted": 1}, {"atoms": "Si2–O1", "group": "OH", "length_ang": 1.664, "bond_order": 0.71, "charge": -0.93, "hydrogen_bonds_accepted": 0, "angle_from_the_leaving_atom": 118}, {"atoms": "Si2–O3", "group": "OH", "length_ang": 1.663, "bond_order": 0.72, "charge": -0.93, "hydrogen_bonds_accepted": 0, "angle_from_the_leaving_atom": 120}, {"atoms": "Si2–O4", "group": "OH", "length_ang": 1.694, "bond_order": 0.64, "charge": -0.95, "hydrogen_bonds_accepted": 0, "angle_from_the_leaving_atom": 96}, {"atoms": "Si2–F6", "group": "F", "length_ang": 2.052, "bond_order": 0.28, "charge": -0.62, "hydrogen_bonds_accepted": 1, "angle_from_the_leaving_atom": 83}], "other_changing_bonds": [{"atoms": "F6–H20", "length_ang": 1.348, "bond_order": 0.24}, {"atoms": "O7–H15", "length_ang": 1.462, "bond_order": 0.23}, {"atoms": "O8–H15", "length_ang": 1.053, "bond_order": 0.6}, {"atoms": "O8–H20", "length_ang": 1.065, "bond_order": 0.58}]}, "intermediate 2", "saddle 3", "the products' complex"], "barrier_at_25_C_kJ_per_mol": {"ωB97M-V": 65.9, "PBE0-D3(BJ)": 68.6, "r²SCAN-D4": 59.6, "LC-ωPBE-D3(BJ)": 69.1, "CCSD(T)": 73.7, "ωB97M-V in C-PCM": 77.7}}, "net_reaction": {"about": "That bond's reaction with the neutral reagent, between separate molecules in the continuum with no explicit water, each at 1 mol/L but for water, which is pure. Against eight measured equilibria, ωB97M-V's net reactions are 28 kJ/mol (109%) too favourable for the four in which HF replaces a borate's OH, and 6 (47%) off on average for the rest. Against the NBS tables (Wagman et al., J. Phys. Chem. Ref. Data 11, Suppl. 2, 1982), ωB97M-V in SMD hydrates a lone HF 14 kJ/mol (43%) too weakly, and a water 4 kJ/mol (16%) too strongly, which by itself makes the side with HF too high.", "smiles": "F + O[Si](O)(O)O >> O + O[Si](O)(O)F", "free_energy_at_25_C_kJ_per_mol": {"ωB97M-V": -34.2, "PBE0-D3(BJ)": -32.8, "r²SCAN-D4": -36.2, "LC-ωPBE-D3(BJ)": -33.0, "CCSD(T)": -35.1, "ωB97M-V in C-PCM": -31.8}, "energy_without_thermal_terms_by_ωB97M-V_kJ_per_mol": -40.0}, "other_saddles_or_held_points": {"about": "These are the structures' own B3LYP-D4 energies, with no thermal terms, above the reactants' complex. None is on the paths above.", "list": [{"between": ["intermediate 2", "an adduct"], "is_a_saddle": true, "energy_kJ_per_mol": 43.3, "changing_bonds_ang": ["O–H 1.52", "O–H 1.52", "O–H 1.03", "O–H 1.17", "O–H 1.03", "O–H 1.25"]}, {"between": ["the reactants' complex", "an adduct"], "is_a_saddle": true, "energy_kJ_per_mol": 54.9, "changing_bonds_ang": ["Si–F 2.12", "F–H 1.31", "O–H 1.49", "O–H 1.08", "O–H 1.04"]}]}, "starts_in_the_search": 8717, "series": ["Si–OH, with OH or OSiH₃ on the centre, in which what changes is the number of OSiH₃ groups on the centre", "Si–OH, with OH or F on the centre, in which what changes is the number of F groups on the centre", "Si(OH)₃ bound to a precursor's leftover group, in which what changes is the group that leaves", "Si–OH, with OH or CH₃ on the centre, in which what changes is the number of CH₃ groups on the centre", "Si(OH)₃–OH with each etchant"], "structures_ang": {"the separate cluster": ["O -0.570 -1.533 0.011", "Si 0.000 -0.001 0.001", "O -1.111 1.107 -0.460", "O 1.263 -0.134 -1.029", "O 0.416 0.558 1.480", "H -1.345 -1.737 0.555", "H -1.536 1.007 -1.324", "H 1.793 0.654 -1.218", "H 1.091 0.079 1.984"], "the reactants' complex": ["O 0.647 0.268 2.110", "Si 1.578 0.526 0.803", "O 3.048 0.872 1.432", "O 1.696 -0.734 -0.214", "O 1.010 1.780 -0.115", "F -1.976 0.283 1.753", "O -0.962 1.287 -1.996", "O -2.182 -0.517 -0.459", "O -0.336 -2.521 -0.541", "H -0.337 0.282 2.014", "H 3.799 0.982 0.830", "H 0.958 -1.383 -0.322", "H 0.920 2.651 0.303", "H -2.088 -0.084 0.730", "H -0.245 1.560 -1.377", "H -1.474 2.092 -2.168", "H -1.577 -1.300 -0.525", "H -1.783 0.172 -1.068", "H -0.414 -3.179 0.170", "H -0.282 -3.037 -1.362"], "saddle 1": ["O -0.849 2.834 0.147", "Si -0.990 1.270 -0.354", "O 0.197 0.660 -1.347", "O -2.180 1.420 -1.522", "O -1.744 0.211 0.683", "F 0.607 1.033 1.146", "O -0.725 -2.448 0.574", "O 2.474 -0.865 -1.191", "O 1.490 -1.206 1.176", "H -0.188 2.953 0.846", "H -0.092 0.589 -2.271", "H -3.045 1.727 -1.218", "H -1.347 0.198 1.568", "H 1.111 -0.205 1.221", "H -1.276 -1.636 0.520", "H -1.137 -2.990 1.265", "H 1.731 -0.229 -1.332", "H 3.283 -0.330 -1.217", "H 2.006 -1.202 0.300", "H 0.672 -1.784 1.005"], "intermediate 1": ["O -1.000 -0.996 -1.104", "Si -1.146 0.662 -0.806", "O -2.671 1.318 -0.573", "O 0.259 1.593 -0.729", "O -1.000 0.401 0.942", "F -1.252 0.965 -2.518", "O 2.513 1.095 0.722", "O 0.833 -2.604 0.107", "O 1.011 -0.693 1.848", "H -1.054 -1.217 -2.045", "H -3.108 1.576 -1.397", "H 0.526 1.935 -1.595", "H -1.801 0.042 1.351", "H 0.099 -0.215 1.502", "H 1.730 1.381 0.186", "H 2.740 1.855 1.280", "H 0.123 -2.103 -0.373", "H 0.410 -3.416 0.426", "H 1.060 -1.522 1.262", "H 1.728 -0.056 1.514"], "saddle 2": ["O -1.002 -0.998 -1.109", "Si -1.140 0.659 -0.821", "O -2.653 1.319 -0.552", "O 0.269 1.578 -0.744", "O -0.979 0.392 0.941", "F -1.266 0.965 -2.523", "O 2.526 1.119 0.734", "O 0.835 -2.624 0.095", "O 0.993 -0.689 1.853", "H -1.066 -1.228 -2.048", "H -3.110 1.584 -1.363", "H 0.540 1.921 -1.608", "H -1.779 0.045 1.363", "H 0.047 -0.186 1.460", "H 1.743 1.389 0.191", "H 2.735 1.886 1.289", "H 0.125 -2.119 -0.378", "H 0.411 -3.438 0.407", "H 1.056 -1.514 1.277", "H 1.716 -0.062 1.536"], "intermediate 2": ["O -0.404 -1.849 -1.405", "Si -0.827 -0.247 -1.243", "O -2.401 0.233 -0.992", "O 0.393 0.895 -1.062", "O -0.760 -0.549 0.588", "F -0.916 0.004 -2.934", "O 2.767 0.351 0.225", "O -1.251 1.515 2.150", "O 1.426 -1.588 1.567", "H -0.291 -2.133 -2.323", "H -2.846 0.544 -1.794", "H 0.626 1.342 -1.889", "H -0.964 0.239 1.175", "H 0.067 -1.001 0.960", "H 1.933 0.622 -0.231", "H 3.006 1.103 0.787", "H -1.065 2.350 1.691", "H -2.188 1.576 2.399", "H 1.641 -2.457 1.196", "H 2.054 -0.952 1.135"], "saddle 3": ["O 0.078 2.189 -1.756", "Si 1.233 1.279 -1.015", "O 1.225 -0.339 -1.220", "O 1.940 1.879 0.350", "O -0.443 0.985 0.516", "F 2.424 1.609 -2.106", "O -0.228 -2.178 0.225", "O 0.436 -0.732 2.482", "O -2.473 -0.710 -0.387", "H -0.756 2.298 -1.278", "H 0.687 -0.950 -0.665", "H 2.843 2.209 0.227", "H -1.201 0.447 0.192", "H -0.106 0.491 1.304", "H -1.136 -1.863 0.009", "H -0.183 -3.104 -0.055", "H 0.298 -1.426 1.799", "H 1.396 -0.691 2.608", "H -3.315 -0.742 0.095", "H -2.718 -0.650 -1.325"], "the products' complex": ["O 1.021 1.920 -0.033", "Si 0.222 1.597 1.337", "O 0.459 0.080 1.869", "O -1.340 2.028 1.203", "O -0.859 -1.633 0.238", "F 0.790 2.538 2.515", "O 1.341 -2.002 -1.385", "O -2.651 0.342 -0.513", "O 2.833 0.233 -0.955", "H 1.743 1.298 -0.345", "H 0.017 -0.642 1.352", "H -1.889 1.503 0.570", "H -1.583 -1.048 -0.091", "H 2.325 -0.604 -1.118", "H 0.508 -1.902 -0.865", "H 1.056 -2.081 -2.309", "H -3.592 0.195 -0.320", "H -2.622 0.600 -1.449", "H -1.295 -2.417 0.607", "H 3.515 -0.004 -0.308"], "saddle 4": ["O 2.169 0.240 0.416", "Si 1.062 -0.810 -0.249", "O 1.516 -1.705 -1.576", "O 1.217 -2.046 0.898", "O -0.551 -0.512 0.029", "F 0.850 0.666 -1.658", "O -1.515 1.898 0.690", "O -0.141 2.811 -1.187", "O -1.898 -2.106 1.788", "H 2.320 1.042 -0.104", "H 1.526 -1.195 -2.399", "H 2.086 -2.468 0.934", "H -0.702 3.108 -1.926", "H -0.987 -1.142 0.656", "H -0.767 2.556 -0.380", "H -1.182 2.152 1.565", "H -2.732 -2.436 1.417", "H -1.185 0.970 0.531", "H -1.395 -2.906 2.008", "H 0.308 1.883 -1.453"]}, "run_times": ["search by a learned potential (OrbMol-v2) plus a model of solvation, 2 runs (11 to 20 atoms): 238 to 1,142 s each on 16 vCPUs (AMD EPYC).", "convergence of saddles, with the descents to their ends, by B3LYP-D4 in C-PCM water, in PySCF, 7 runs (20 atoms): 263 to 1,415 s each on 8 vCPUs (AMD EPYC).", "relaxation of the lowest candidates by B3LYP-D4 in C-PCM water, in PySCF, 4 runs (20 atoms): 252 to 351 s each on 8 vCPUs (AMD EPYC).", "vibrations by B3LYP-D4 in C-PCM water, in PySCF, 8 runs (20 atoms): 278 to 514 s each on 16 vCPUs (AMD EPYC, Intel Xeon).", "search by a learned potential (OrbMol-v2) plus a model of solvation, 4 runs (2 to 9 atoms): 10 to 208 s each on 4 vCPUs (AMD EPYC).", "relaxation of the lowest candidates by B3LYP-D4 in C-PCM water, in PySCF, 5 runs (2 to 11 atoms): 12 to 117 s each on 4 vCPUs (AMD EPYC).", "vibrations by B3LYP-D4 in C-PCM water, in PySCF, 5 runs (2 to 11 atoms): 7 to 113 s each on 4 vCPUs (AMD EPYC).", "def2-TZVPD single points in PySCF, in four functionals in SMD water, and in ωB97M-V also in C-PCM and a vacuum, 13 runs (2 to 20 atoms): 11 to 480 s each on 4 vCPUs (AMD EPYC, Intel Xeon)."]}